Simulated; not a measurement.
{"formula": "C10H14Cl6Ga2S2", "space_group": "C2/c", "property": "Bader charges", "method": {"name": "r²SCAN+rVV10, with Bader's analysis of the density", "program": "our DFT code", "known_error": "In our tests on over 100 crystals, our DFT code's and VASP's mean charges of an element differed by 0.01 e in the median, and by about 0.3 e at most, in perchlorates, where our DFT code's match a calculation with all the electrons."}, "notes": ["Sites are numbered by element in the order of the structure's list, and are given only where an element's atoms differ by 0.05 e or more.", "A Bader charge is not an oxidation state: in a salt it's usually smaller, and in an alloy it also counts how the atoms share the space.", "Our own script averages the atoms' charges, and gives any maximum of the density on a bond between two like atoms of a non-metal or metalloid to those atoms.", "The remaining notes are on the crystal's structure and ground state.", "In a crystal of molecules, the gap in r²SCAN+rVV10 was typically 35 to 45% narrower than by G₀W₀ in our tests."], "values": {"mean_charges_e": {"Ga": 1.57, "C": -0.07, "H": 0.09, "S": -0.04, "Cl": -0.61}, "charges_of_unlike_sites_e": {"C1": -0.01, "C2": -0.03, "C3": -0.11, "C4": -0.02, "C5": -0.16}, "mean_basin_volumes_Å3": {"Ga": 11.1, "C": 10.9, "H": 6.4, "S": 20.3, "Cl": 33.1}}, "structure": {"cell": {"a": 16.899, "b": 10.965, "c": 12.785, "beta": 126.6}, "sites": [["Ga", "8f", 0.1325, 0.2042, 0.2152], ["C", "8f", 0.031, 0.1826, 0.7303], ["C", "8f", 0.032, 0.4039, 0.7329], ["C", "8f", 0.0598, 0.069, 0.6953], ["C", "8f", 0.0626, 0.2937, 0.7143], ["C", "8f", 0.239, 0.4732, 0.0947], ["H", "8f", 0.0044, 0.0132, 0.8746], ["H", "8f", 0.0576, 0.4892, 0.7199], ["H", "8f", 0.0984, 0.0908, 0.6532], ["H", "8f", 0.1109, 0.2932, 0.6848], ["H", "8f", 0.1874, 0.4673, 0.5133], ["H", "8f", 0.224, 0.4699, 0.1665], ["H", "8f", 0.2365, 0.3822, 0.0585], ["S", "8f", 0.1397, 0.0348, 0.333], ["Cl", "8f", 0.0199, 0.2605, 0.406], ["Cl", "8f", 0.1784, 0.1389, 0.0987], ["Cl", "8f", 0.2343, 0.3363, 0.3579]], "relaxed_in": "r²SCAN+rVV10", "starting_structure": "a measured one from the Crystallography Open Database"}, "ground_state": {"method": "r²SCAN+rVV10", "program": "our DFT code", "energy_above_hull_meV_per_atom": 39, "magnetic_order": "none"}, "notes_on_the_results": {"notes": ["The basins leave out 3% of the cell, where the density is under 0.001 electrons per bohr³."]}, "run_times": {"this_property": ["Our DFT code, r²SCAN+rVV10 single point with Bader charges (68 atoms, 45 k-points): 61 s on 16 vCPUs (Intel Xeon)."]}}